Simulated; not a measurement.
{"formula": "NaIn(IO3)4", "space_group": "P2_1/c", "property": "Bader charges", "method": {"name": "r²SCAN+rVV10, with Bader's analysis of the density", "program": "our DFT code", "known_error": "In our tests on over 100 crystals, our DFT code's and VASP's mean charges of an element differed by 0.01 e in the median, and by about 0.3 e at most, in perchlorates, where our DFT code's match a calculation with all the electrons."}, "notes": ["Sites are numbered by element in the order of the structure's list, and are given only where an element's atoms differ by 0.05 e or more.", "A Bader charge is not an oxidation state: in a salt it's usually smaller, and in an alloy it also counts how the atoms share the space.", "Our own script averages the atoms' charges, and gives any maximum of the density on a bond between two like atoms of a non-metal or metalloid to those atoms.", "The values leave out spin–orbit coupling.", "The remaining notes are on the crystal's structure and ground state.", "The gap in r²SCAN+rVV10 is typically 20 to 30% too narrow, by our tests."], "structure": {"cell": {"a": 7.222, "b": 4.897, "c": 15.388, "beta": 101.09}, "sites": [["Na", "2a", 0, 0, 0], ["In", "2b", 0.5, 0, 0], ["I", "4e", 0.1672, 0.0753, 0.3371], ["I", "4e", 0.3169, 0.5125, 0.1413], ["O", "4e", 0.0469, 0.7336, 0.7066], ["O", "4e", 0.1026, 0.1615, 0.5953], ["O", "4e", 0.2448, 0.1799, 0.9277], ["O", "4e", 0.2978, 0.7436, 0.5481], ["O", "4e", 0.3279, 0.188, 0.2665], ["O", "4e", 0.496, 0.2118, 0.6078]], "relaxed_in": "r²SCAN+rVV10", "starting_structure": "a calculated one from the Materials Project"}, "values": {"mean_charges_e": {"Na": 0.9, "In": 2.09, "I": 2.74, "O": -1.16}, "charges_of_unlike_sites_e": {"O1": -1.14, "O2": -1.13, "O3": -1.2, "O4": -1.19, "O5": -1.14, "O6": -1.18}, "mean_basin_volumes_Å3": {"Na": 8.2, "In": 11.6, "I": 15.9, "O": 15.3}}, "ground_state": {"method": "r²SCAN+rVV10", "program": "our DFT code", "energy_above_hull_meV_per_atom": 0, "magnetic_order": "none"}, "run_times": {"this_property": ["Our DFT code, r²SCAN+rVV10 single point with Bader charges (36 atoms, 80 k-points): 30 s on 16 vCPUs (AMD EPYC)."]}}